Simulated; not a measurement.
{"formula": "Mg2Ti4O9", "space_group": "P-3c1", "property": "effective masses", "method": {"name": "r²SCAN+U without spin–orbit coupling or phonons, as the bare bands' conductivity masses, averaged over each edge's carriers at 300 K", "program": "The DFT code and BoltzTraP2 26.3.1"}, "notes": ["A carrier's mass is the harmonic mean over directions.", "The distance to the next band is the least at one k-point, among the states within 0.1 eV of the edge.", "A density-of-states mass is that of one band with both spins which would hold as many carriers.", "The moments are held in their order, which a real crystal may have lost at 300 K. Another order, even of nearly the same energy, can halve or double a heavy mass.", "These masses can depend strongly on the U, and with the same U two codes differed by a quarter in one of our tests. Real carriers in such a crystal may hop as small polarons, which are left out.", "Coordinates of k are in the reciprocal axes of the conventional cell.", "The remaining notes are on the crystal's structure and ground state.", "r²SCAN+U can choose the wrong magnetic order, or give one to a crystal that really has none.", "A U can give moments to a compound with one d electron that really has none, as it does the metal SrVO₃, and VO₂, whose ions really pair."], "caution": "Some of these results are doubtful; see the notes after them.", "values": {"electron_mass_mₑ": 6.1, "electron_masses_by_direction_mₑ": {"in the ab plane": 16, "along c": 2.7}, "electron_density_of_states_mass_mₑ": 10, "effective_density_of_conduction_states_at_300_K_per_cm3": 8.2e+20, "conduction_bottom_at": "near k = (0.35, 0.02, 0)", "distance_to_the_next_conduction_band_of_its_spin_eV": 0.0, "distance_to_the_conduction_bottom_of_the_other_spin_eV": 0.29, "hole_mass_mₑ": 5.5, "hole_masses_by_direction_mₑ": {"in the ab plane": 4.2, "along c": 16}, "hole_density_of_states_mass_mₑ": 4.7, "effective_density_of_valence_states_at_300_K_per_cm3": 2.6e+20, "valence_top_at": "A", "distance_to_the_next_valence_band_of_its_spin_eV": 0.0, "distance_to_the_valence_top_of_the_other_spin_eV": "over 3"}, "structure": {"cell": {"a": 5.116, "c": 13.633}, "sites": [["Mg", "4c", 0, 0, 0.1476], ["Ti", "4d", "1/3", "2/3", 0.016], ["Ti", "4d", "1/3", "2/3", 0.3143], ["O", "6f", 0.3173, 0, 0.25], ["O", "12g", 0.0198, 0.3667, 0.9184]], "relaxed_in": "r²SCAN+U (U = 1.4 eV on Ti)", "starting_structure": "a calculated one from the Alexandria database"}, "ground_state": {"method": "r²SCAN+U", "program": "dft", "energy_above_hull_meV_per_atom": 25, "magnetic_order": "ferromagnetic"}, "notes_on_the_results": {"notes": ["Holes, whose edge lies at A: 4.16 mₑ in the ab plane and 15.7 along c, with a harmonic mean of 5.51. Their density-of-states mass, that of one band with both spins which would hold as many carriers as all their valleys do, is 4.74 mₑ. Two bands of one spin meet at the edge, to within 5 meV. The other spin's edge lies about 3.43 eV lower.", "The gap of these bands, 0.40 eV, is well under HSE06's, 0.89, but HSE06 can overstate the gaps of such compounds, so either may be the nearer.", "The real crystal may be a metal, without these band edges."], "on_the_method": {"known_error": "We have no test on magnets or on bands as narrow as its electrons' and holes', whose masses depend strongly on the functional and the U, and whose real carriers often hop as small polarons."}}, "run_times": {"this_property": ["r²SCAN+U single point with band energies, 7 runs (30 atoms, 144 k-points, spin-polarised): from 12 s (bands at 1 k-point) to 1.7 min (bands at 320 k-points) on 16 vCPUs (AMD EPYC), summing to 6.0 min.", "BoltzTraP2, band interpolation and Boltzmann transport (30 atoms, 16 bands, 458 irreducible k-points): 22 s on 4 vCPUs (AMD EPYC).", "Together these used 97 vCPU-minutes."]}}